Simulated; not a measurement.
{"formula": "Y4Sn2N", "space_group": "I4/mmm", "property": "Bader charges", "method": {"name": "r²SCAN, with Bader's analysis of the density", "program": "our DFT code", "known_error": "In our tests on over 100 crystals, our DFT code's and VASP's mean charges of an element differed by 0.01 e in the median, and by about 0.3 e at most, in perchlorates, where our DFT code's match a calculation with all the electrons."}, "notes": ["Sites are numbered by element in the order of the structure's list, and are given only where an element's atoms differ by 0.05 e or more.", "A Bader charge is not an oxidation state: in a salt it's usually smaller, and in an alloy it also counts how the atoms share the space.", "Our own script averages the atoms' charges, and gives any maximum of the density on a bond between two like atoms of a non-metal or metalloid to those atoms.", "Electrons between the atoms, as in an electride, count as an atom's unless the density has a maximum there.", "The values leave out spin–orbit coupling."], "caution": "The crystal's structure or ground state is in some doubt; see the notes after the results.", "structure": {"cell": {"a": 4.681, "c": 16.052}, "sites": [["Y", "4c", 0, 0.5, 0], ["Y", "4e", 0, 0, 0.1617], ["Sn", "4e", 0, 0, 0.3582], ["N", "2a", 0, 0, 0]], "relaxed_in": "r²SCAN", "starting_structure": "a calculated one from the Alexandria database"}, "values": {"mean_charges_e": {"Y": 1.62, "Sn": -2.23, "N": -2.02}, "charges_of_unlike_sites_e": {"Y1": 1.59, "Y2": 1.65}, "mean_basin_volumes_Å3": {"Y": 17.2, "Sn": 45.8, "N": 15.6}}, "ground_state": {"method": "r²SCAN", "program": "our DFT code", "energy_above_hull_meV_per_atom": 40, "magnetic_order": "ferromagnetic", "kind_of_order_is_decided_in_this_method": false}, "notes_on_the_results": {"notes": ["The remaining notes are on the crystal's structure and ground state.", "The magnetic order is undecided, since the lowest states are too close to rank with confidence. DFT often gives a metal weak moments that the real one lacks, so this one's may not be real."]}, "run_times": {"this_property": ["Our DFT code, r²SCAN single point with Bader charges (7 atoms, 512 k-points, spin-polarised): 57 s on 4 vCPUs (AMD EPYC)."]}}